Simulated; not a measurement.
{"formula": "Cs4NpO5", "space_group": "I4", "property": "magnetic ground state among collinear orders", "method": {"name": "r²SCAN+U (U = 1 eV on Np)", "program": "dft", "known_error": "Our tests don't give its error for the magnetic order of a compound of Np or Pu, and it can choose the wrong order, or give one to a crystal that really has none."}, "notes": ["The moments are spins alone, and a site's is that within a sphere whose radius is about 0.4 of its atom's shortest bond.", "A label such as O2 counts that element's sites, in the structure's order.", "The values with spin–orbit coupling rest on a further run, with no atom moved and the spins started along c. All the others leave it out. A small change in an actinide's spin doesn't show that the coupling matters little.", "The moments on neptunium are the spins alone, without the orbital moment, which opposes the spin and is usually as large or larger. The real moments on neptunium, and their order, may be quite different, or they may vanish.", "With spin–orbit coupling a gap in r²SCAN+U is usually too narrow, so it needn't be nearer the real one than the gap without."], "caution": "Some of these results are doubtful; see the notes after them.", "values": {"magnetic_order": "antiferromagnetic", "kind_of_order_is_decided_in_this_method": false, "net_moment_μB_per_formula_unit": 0.0, "site_moments_μB": {"Np": [1.01, -1.01], "O2": [0.06, -0.06]}, "with_spin_orbit": {"sizes_of_spin_moments_μB": {"Np": 0.92}}, "without_it_on_the_same_k_points": {"sizes_of_spin_moments_μB": {"Np": 1.01}}, "list_of_orders": [{"order": "the ground state's order (spins opposed in all of the Np–Np pairs at 5.84 Å and half at 7.06 Å)", "energy_meV_per_magnetic_atom": -0.4}, {"order": "spins opposed in none of the Np–Np pairs at 5.84 Å and half at 7.06 Å", "energy_meV_per_magnetic_atom": 0.0}, {"order": "parallel spins", "energy_meV_per_magnetic_atom": 0}, {"order": "spins opposed in none of the Np–Np pairs at 5.84 Å and all at 7.06 Å", "energy_meV_per_magnetic_atom": 0.1}]}, "structure": {"cell": {"a": 9.089, "c": 5.835}, "sites": [["Cs", "8c", 0.0981, 0.2994, 0], ["Np", "2a", 0, 0, 0.4773], ["O", "2a", 0, 0, 0.1195], ["O", "8c", 0.0729, 0.2072, 0.4965]], "relaxed_in": "r²SCAN+U (U = 1 eV on Np)", "starting_structure": "a calculated one from the Alexandria database"}, "ground_state": {"method": "r²SCAN+U", "program": "dft", "energy_above_hull_meV_per_atom": 54}, "notes_on_the_results": {"notes": ["By their coarse meshes of k-points, the list's energies can be several meV off.", "The lowest orders that were compared lie within 1 meV per magnetic atom of each other, so in this method the crystal would order only below about 10 K, if at all, unless other pairs of spins couple more strongly.", "The crystal lies 54 meV per atom above another structure of this formula, one built by analogy with a form of Tl₄NpO₅, in space group I4/m.", "The magnetic order is undecided, since the lowest states are too close to rank with confidence. One of them has a net moment of 1.0 μB per formula unit, and the values are for another. Spins are opposed in all of the Np–Np pairs at 5.84 Å and in half at 7.06 Å. The spins form alternating (101) layers, 4.9 Å apart.", "This is the lowest state found from five collinear starts. The list's distances and energies, per Np, are from rougher runs with fewer k-points, on the structure relaxed from parallel spins. With the full k-points, and relaxed only where that promised a gain, this state lies 0.3 meV per Np below parallel spins. Relaxing this order promised next to no gain, so its structure is the one to which the parallel start relaxed. The gap depends on the order: in r²SCAN+U and on the same k-points, another state, with a net moment of 1.0 μB per formula unit, has a gap that is 0.17 eV narrower. The list leaves out the state without moments, which lies at +904.", "The electrons with a U may settle in several states, and this is the lowest that a search found in this cell."]}}